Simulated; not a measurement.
{"formula": "Ag2SnTe3", "space_group": "Cc", "property": "Mössbauer parameters", "of": {"nucleus": "119Sn"}, "method": {"name": "r²SCAN+rVV10", "program": "dft", "known_error": "In our tests its isomer shifts missed 27 measured ones by 0.12 mm/s on average, and its splittings were typically a quarter off, and too large for tin(II)."}, "notes": ["The parameters are for atoms at rest. Velocities are for the γ ray of 23.87 keV. The splitting has the sign of eQVzz, for the excited level's tabulated quadrupole moment Q of −132 mb (Stone, IAEA, INDC(NDS)-0833, 2021).", "The isomer shift is against CaSnO₃ or SnO₂, from the density at the nucleus by a straight line that is fitted to the measured shifts of 27 sites. How well it ranks similar crystals hasn't been tested.", "Spin–orbit coupling is left out, which can move the gradients at and beside Sn and Te. In our tests it moved some heavy elements' by next to nothing, and Bi's in Bi₂Se₃ by over half.", "Where the asymmetry is near 1, the signs and Vzz's axis say little.", "The remaining notes are on the crystal's structure and ground state.", "r²SCAN+rVV10 puts Cu's and Ag's filled d levels too high, so such a compound's gap is typically 0.6 to 1.1 eV too narrow, and can close."], "values": {"sites": {"Sn": {"isomer_shift_mm_per_s": 2.03, "quadrupole_splitting_mm_per_s": 0.82, "Vzz_1e21_V_per_m2": -8.96, "asymmetry": 0.83, "Vzz_axis": "at 31° to its shortest bond (to Te)"}}}, "structure": {"cell": {"a": 7.773, "b": 13.669, "c": 7.814, "beta": 108.41}, "sites": [["Ag", "4a", 0, 0.0878, 0], ["Ag", "4a", 0.0363, 0.2592, 0.5285], ["Sn", "4a", 0.0391, 0.414, 0.034], ["Te", "4a", 0.3881, 0.0813, 0.1495], ["Te", "4a", 0.4082, 0.249, 0.6565], ["Te", "4a", 0.4105, 0.4144, 0.131]], "relaxed_in": "r²SCAN+rVV10", "starting_structure": "a calculated one from the Open Quantum Materials Database"}, "ground_state": {"method": "r²SCAN+rVV10", "program": "dft", "energy_above_hull_meV_per_atom": 39, "magnetic_order": "none"}, "notes_on_the_results": {"notes": ["By Löwdin's projections, Sn's valence shell holds 1.43 s and 2.23 p electrons, of which the p orbital along the axis of Vzz holds 0.77 electrons, and the two across it 0.73 each on average. These counts move charge from anions to cations, so they compare only between sites with like neighbours, and to about 0.03 electron. In our tests an imbalance of under 0.2 electron followed the gradient poorly. In a few test crystals an s electron was worth about +3.6 mm/s of shift, and a p electron −0.4."]}, "run_times": {"this_property": ["r²SCAN+rVV10 single point with electric field gradients (12 atoms, 96 k-points): 20 s on 16 vCPUs (AMD EPYC).", "r²SCAN+rVV10 single point (12 atoms, 96 k-points): 24 s on 16 vCPUs (AMD EPYC).", "Together these used 12 vCPU-minutes."]}}